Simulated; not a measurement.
{"step": "CH3Cl* → CH3* + Cl*", "face": "η₂-CuAl(001)", "about": "Part of a network of reactions for the thermal atomic layer deposition of CuAl on itself. The slab was cut from the crystal at rev-vdW-DF2's lattice (a = 12.064, b = 4.085, c = 6.914 Å), and is 11.3 Å thick, with its lowest 70% of atoms held and Al and Cu outermost. That cell is monoclinic, with β = 124.9°. In rev-vdW-DF2 it had the lowest surface energy of 43 endings of 6 low-index faces that aren't polar, each in its smallest cell, at chemical potentials midway between those of the film's equilibria with its two neighbouring solids. In rev-vdW-DF2's tests of this slab with Cl, CO and an adatom, a finer k-mesh than the energies' moved an energy of adsorption by up to 0.02 eV (1.6%), a wider cell (where the site was the same) by 0.01 eV (1.1%), and more held layers by 0.05 eV (3.6%), where the percentages are of those energies' mean size. The film is taken to be this form of the crystal, though it may grow in another, or be amorphous.", "method": "Plane-wave PAW DFT in our DFT code. rev-vdW-DF2 made the structures and vibrations, from starts that learned potentials proposed, and r²SCAN+rVV10, optB88-vdW and RPBE are single points on those structures. optB88-vdW is close kin to rev-vdW-DF2, so their agreement shows little, and RPBE has no dispersion, so it binds large fragments too weakly. A star marks what is adsorbed. Each fragment is alone in its cell on a clean face, where a film that grows is crowded and rough. Energies are electronic, with no zero-point energy unless they say so. The slab is Al60Cu55, with its lowest 80 atoms held, in a cell of 1.23 nm² by 30 Å, with a dipole correction. Its k-mesh is 2×2 shifted for structures and 3×3 shifted for energies, which are extrapolated from a Gaussian smearing of 0.2 eV. Each energy had a search for lower electronic states. rev-vdW-DF2's also tested for a magnet, and the other methods have spin only where it found one. Wavenumbers are with the slab held still, so by the reduced mass the stretch of a bond to one of its atoms is too low, by up to about half where that atom is much the lighter. Reactants and products are each at their lowest found, and apart, from runs that aren't among those timed here. Free molecules and solids were relaxed in rev-vdW-DF2 too, in cells and meshes of their own, and each method has one cutoff for them and the slab. Atoms count as bonded within 1.22 times the sum of their covalent radii plus 0.1 Å, and hollows of different stacking aren't told apart.", "search": "The learned potential PET-MAD began 18 scans and 40 guesses with the bonds half made, and refined the lowest, which it also tried at 24 other places. Another learned potential climbed from 32 copies of the lowest tops. DFT tried 4 of the lowest paths, and a lower one may exist. Moves between sites and conformers are taken to be faster than the step. One calculator jumped between all these structures, which is the likely cause of any warning on its trajectory's energy.", "known_errors": ["Against 15 barriers of small molecules on Ru, Rh, Ir and NiAl, derived from measurements (three are those of functionals that match molecular beams, one of them RPBE), the mean absolute error was 0.41 eV (46% of the mean size) in rev-vdW-DF2, 0.50 (55%) in r²SCAN+rVV10, 0.35 (39%) in optB88-vdW and 0.16 (18%) in RPBE. On average rev-vdW-DF2 put the 7 from the gas 0.56 eV (77%) too low, the 5 splittings on the surface 0.29 eV (31%) too low and the 3 recombinations 0.28 eV (22%) too high. In rev-vdW-DF2, 29 differences between them of over 0.2 eV (0.87 on average) were 58% off, and 86% had the right sign. So rev-vdW-DF2 missed our pass mark (0.2 eV and 25%, with differences under 50% off and 85% right in sign). RPBE met it. Trends between faces are barely tested. No measured case had a halogen, a precursor or a large ligand, or was on Mo or a silicide.", "A random 162 steps were searched again on PET-MAD alone, about three times as hard and from another seed. In rev-vdW-DF2 its top was over 0.1 eV lower (about 14% of a typical barrier) in 24, and that much higher in 11. Only 10 of the lower ones were converged saddles that lead to the products, and those were at most 0.5 eV lower.", "As a test of the program alone, VASP made r²SCAN+rVV10 single points on the same structures for 1099 steps of smaller fragments without spin. Its barriers differed from our DFT code's by a mean 0.004 eV (0.6% of their mean size), and by at most 0.03."], "outcome": "The top is a saddle that was converged on DFT's forces, with a negative curvature along its mode. DFT relaxations from its two sides gave the structures before and after it. Those could stop at 0.05 eV/Å, so either may be a shelf and no true minimum.", "top_above_the_reactants_eV": {"rev-vdW-DF2": 0.5, "r²SCAN+rVV10": 0.47, "optB88-vdW": 0.43, "RPBE": 0.59, "range": "0.16 eV, 32% of their mean size (0.07 eV without RPBE)"}, "top_above_the_free_molecule_eV": {"rev-vdW-DF2": 0.06, "r²SCAN+rVV10": -0.02, "optB88-vdW": -0.05, "RPBE": 0.6, "range": "0.65 eV, 356% of their mean size (0.11 eV without RPBE)", "signs": "differ"}, "reaction_energy_eV": {"rev-vdW-DF2": -2.19, "r²SCAN+rVV10": -2.26, "optB88-vdW": -2.32, "RPBE": -2.19, "range": "0.13 eV, 6% of their mean size (0.13 eV without RPBE)", "signs": "agree"}, "rates": {"about": "By transition-state theory, at kT/h over the highest in free energy of the top and the two sides, with no tunnelling, diffusion or count of equivalent paths. Where two fragments meet, a constant is per site, and is to be multiplied by both coverages. The adsorbate's atoms vibrate harmonically on a rigid slab, with imaginary modes and those under 50 cm⁻¹ raised to that, which understates the entropy of what is loosely bound.", "°C": [200, 300, 400], "forward": {"rev-vdW-DF2_zero_point_change_to_the_top_eV": -0.1, "rev-vdW-DF2_prefactor_over_the_top_at_300_°C_per_s": "2.5e+12", "log10_rate_constant_per_s": {"rev-vdW-DF2": [8.0, 8.9, 9.5], "r²SCAN+rVV10": [8.4, 9.1, 9.7], "optB88-vdW": [8.7, 9.4, 10.0], "RPBE": [7.1, 8.1, 8.8], "range": [1.6, 1.3, 1.2], "range_without_RPBE": [0.7, 0.5, 0.5]}}, "backward": {"rev-vdW-DF2_zero_point_change_to_the_top_eV": -0.03, "rev-vdW-DF2_prefactor_over_the_top_at_300_°C_per_s": "4.9e+12", "log10_rate_constant_per_s": {"rev-vdW-DF2": [-15.7, -10.7, -7.2], "r²SCAN+rVV10": [-16.2, -11.1, -7.5], "optB88-vdW": [-16.4, -11.2, -7.7], "RPBE": [-16.6, -11.5, -7.8], "range": [0.9, 0.8, 0.6], "range_without_RPBE": [0.7, 0.5, 0.5]}}, "from_the_gas": {"about": "Of an ideal gas that is trapped at every collision, and then either leaves or takes this step, on 15 sites a nm².", "collisions_per_site_and_s_at_10_Pa": [11000.0, 10000.0, 9500.0], "log10_chance_per_collision": {"rev-vdW-DF2": [-2.7, -2.5, -2.3], "r²SCAN+rVV10": [-1.8, -1.8, -1.7], "optB88-vdW": [-1.5, -1.5, -1.4], "RPBE": [-8.4, -7.2, -6.3], "range": [6.9, 5.7, 4.9], "range_without_RPBE": [1.2, 1.0, 0.9]}}}, "in_rev-vdW-DF2": {"apart": {"CH3Cl*": "Cl to 1 Al", "CH3*": "C to 1 Al", "Cl*": "Cl to 1 Al"}, "along_the_path": {"before": {"eV_against_the_top_on_the_structures_mesh": -0.51, "parting_C1–Cl5_Å": 1.81, "bonded": "Cl to 1 Al"}, "top": {"eV_against_the_top_on_the_structures_mesh": 0.0, "parting_C1–Cl5_Å": 2.34, "bonded": "Cl to 1 Al"}, "after": {"eV_against_the_top_on_the_structures_mesh": -2.52, "parting_C1–Cl5_Å": 3.41, "bonded": "C to 1 Al; Cl to 1 Al"}}, "at_the_top": {"bonds_to_the_slab_Å": {"Cl5–Al(s)": [2.27]}, "own_bonds_Å": {"C1–H2": 1.09, "C1–H3": 1.09, "C1–H4": 1.09}, "bader_charge_e": -0.62, "bader_charges_e": {"C1": -0.1, "H2": 0.04, "H3": 0.03, "H4": 0.06, "Cl5": -0.65}, "work_function_eV": {"clean": 4.09, "with_it": 4.16}, "moment_of_the_cell_μB": 0.57, "largest_move_of_a_slab_atom_Å": 0.2, "wavenumbers_cm-1": "301i 57 68 90 123 172 224 552 676 831 1352 1366 2982 3155 3172", "structure_Å": "C1 0.00 0.00 2.61; H2 0.94 0.33 2.19; H3 -0.85 -0.18 1.96; H4 -0.21 0.25 3.65; Cl5 0.67 -2.23 2.38; Al(s) 0.21 -2.60 0.19"}}, "notes": ["The top's structure and vibrations were found without spin. Its single point has spin, which lowers it by 0.04 eV in rev-vdW-DF2.", "No barrier was sought between the gas and its adsorbed state."], "run_times": ["a search for a fragment's poses with the learned potential PET-MAD (120 atoms): 287 s on 16 vCPUs (AMD EPYC).", "a search for a step's saddles with the learned potential PET-MAD (120 atoms): 2,615 s on 16 vCPUs (Intel Xeon).", "rev-vdW-DF2 search for a saddle and its ends in our DFT code, with the learned potential PET-MAD choosing the steps, 2 runs (120 atoms): 779 to 2,595 s each on 16 vCPUs (AMD EPYC, Intel Xeon).", "rev-vdW-DF2 relaxation of a slab in our DFT code (115 atoms): 109 s on 16 vCPUs (Intel Xeon).", "rev-vdW-DF2 single point on a slab in our DFT code, with a search for lower electronic states, 3 runs (115 to 120 atoms): 36 to 1,466 s each on 16 vCPUs (AMD EPYC, Intel Xeon).", "r²SCAN+rVV10 single point on a slab in our DFT code, with a search for lower electronic states (115 atoms): 228 s on 16 vCPUs (AMD EPYC).", "optB88-vdW single point on a slab in our DFT code, with a search for lower electronic states (115 atoms): 135 s on 16 vCPUs (Intel Xeon).", "RPBE single point on a slab in our DFT code, with a search for lower electronic states (115 atoms): 85 s on 16 vCPUs (AMD EPYC).", "searches for saddles and their ends with a learned potential, and not DFT (120 atoms): 37 s on one shared H100.", "r²SCAN+rVV10 single point on a slab in our DFT code, with a search for lower electronic states (120 atoms): 216 s on 32 vCPUs (AMD EPYC).", "optB88-vdW single point on a slab in our DFT code, with a search for lower electronic states (120 atoms): 190 s on 32 vCPUs (AMD EPYC).", "RPBE single point on a slab in our DFT code, with a search for lower electronic states (120 atoms): 229 s on 32 vCPUs (AMD EPYC).", "rev-vdW-DF2 force constants of an adsorbate by finite differences in our DFT code (120 atoms): 1,526 s on 16 vCPUs (Intel Xeon)."]}